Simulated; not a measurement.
{"step": "MoOF4* + AlH3* → AlH3F* + MoOF3*", "face": "Mo(110)", "about": "Part of a network of reactions for the thermal atomic layer deposition of Mo on itself. The slab was cut from the crystal at rev-vdW-DF2's lattice (a = 3.149 Å), and is 6.7 Å thick, with its lowest 50% of atoms held. In rev-vdW-DF2's tests of this slab with Cl, CO and an adatom, a finer k-mesh than the energies' moved an energy of adsorption by up to 0.03 eV (1.5%), a wider cell (where the site was the same) by 0.02 eV (0.8%), and more held layers by 0.02 eV (0.9%), where the percentages are of those energies' mean size. ", "method": "Plane-wave PAW DFT in our DFT code. rev-vdW-DF2 made the structures and vibrations, from starts that learned potentials proposed, and r²SCAN+rVV10, optB88-vdW and RPBE are single points on those structures. optB88-vdW is close kin to rev-vdW-DF2, so their agreement shows little, and RPBE has no dispersion, so it binds large fragments too weakly. A star marks what is adsorbed. Each fragment is alone in its cell on a clean face, where a film that grows is crowded and rough. Energies are electronic, with no zero-point energy unless they say so. The slab is Mo64, with its lowest 32 atoms held, in a cell of 1.12 nm² by 25 Å, with a dipole correction. Its k-mesh is 2×2 shifted for structures and 3×3 for energies, which are extrapolated from a Gaussian smearing of 0.2 eV. Each energy had a search for lower electronic states. rev-vdW-DF2's also tested for a magnet, and the other methods have spin only where it found one. Wavenumbers are with the slab held still, so by the reduced mass the stretch of a bond to one of its atoms is too low, by up to about half where that atom is much the lighter. Reactants and products are each at their lowest found, and apart, from runs that aren't among those timed here. For a metal complex that any cycle doses, a whole silane, H2, O2, O3 and N2O, that is only among the forms in which it lands from the gas. Atoms count as bonded within 1.22 times the sum of their covalent radii plus 0.1 Å, and hollows of different stacking aren't told apart.", "search": "The learned potential PET-MAD began 18 scans and 40 guesses with the bonds half made, and refined the lowest, which it also tried at 24 other places. Another learned potential climbed from 32 copies of the lowest tops. DFT tried 2 of the lowest paths, and a lower one may exist. Moves between sites and conformers are taken to be faster than the step. One calculator jumped between all these structures, which is the likely cause of any warning on its trajectory's energy.", "known_errors": ["Against 15 barriers of small molecules on Ru, Rh, Ir and NiAl, derived from measurements (three are those of functionals that match molecular beams, one of them RPBE), the mean absolute error was 0.41 eV (46% of the mean size) in rev-vdW-DF2, 0.50 (55%) in r²SCAN+rVV10, 0.35 (39%) in optB88-vdW and 0.16 (18%) in RPBE. On average rev-vdW-DF2 put the 7 from the gas 0.56 eV (77%) too low, the 5 splittings on the surface 0.29 eV (31%) too low and the 3 recombinations 0.28 eV (22%) too high. In rev-vdW-DF2, 29 differences between them of over 0.2 eV (0.87 on average) were 58% off, and 86% had the right sign. So rev-vdW-DF2 missed our pass mark (0.2 eV and 25%, with differences under 50% off and 85% right in sign). RPBE met it. Trends between faces are barely tested. No measured case had a halogen, a precursor or a large ligand, or was on Mo or a silicide.", "In all 26 whole reactions that were checked against tabulated enthalpies (of metal halides, carbonyls and RuO₄), all four methods put the way from the gaseous precursor to the film too far uphill, by a mean 1.6 to 1.9 eV a molecule (47% to 57% of the mean size). Their spread doesn't show this error, and how it's shared among the steps is unknown.", "A random 162 steps were searched again on PET-MAD alone, about three times as hard and from another seed. In rev-vdW-DF2 its top was over 0.1 eV lower (about 14% of a typical barrier) in 24, and that much higher in 11. Only 10 of the lower ones were converged saddles that lead to the products, and those were at most 0.5 eV lower.", "As a test of the program alone, VASP made r²SCAN+rVV10 single points on the same structures for 1099 steps of smaller fragments without spin. Its barriers differed from our DFT code's by a mean 0.004 eV (0.6% of their mean size), and by at most 0.03."], "outcome": "The top is a saddle that was converged on DFT's forces, with a negative curvature along its mode. DFT relaxations from its two sides gave the structures before and after it. Those could stop at 0.05 eV/Å, so either may be a shelf and no true minimum.", "top_above_the_reactants_eV": {"rev-vdW-DF2": 0.41, "r²SCAN+rVV10": 0.38, "optB88-vdW": 0.45, "RPBE": 0.61, "range": "0.23 eV, 50% of their mean size (0.07 eV without RPBE)"}, "rates": {"about": "By transition-state theory, at kT/h over the highest in free energy of the top and the two sides, with no tunnelling, diffusion or count of equivalent paths. Where two fragments meet, a constant is per site, and is to be multiplied by both coverages. The adsorbate's atoms vibrate harmonically on a rigid slab, with imaginary modes and those under 50 cm⁻¹ raised to that, which understates the entropy of what is loosely bound.", "°C": [200, 300, 400], "forward": {"rev-vdW-DF2_zero_point_change_to_the_top_eV": -0.03, "rev-vdW-DF2_prefactor_over_the_top_at_300_°C_per_s": "3.5e+12", "log10_rate_constant_per_s": {"rev-vdW-DF2": [8.4, 9.2, 9.7], "r²SCAN+rVV10": [8.8, 9.5, 9.9], "optB88-vdW": [8.1, 8.9, 9.4], "RPBE": [6.4, 7.4, 8.2], "range": [2.4, 2.1, 1.7], "range_without_RPBE": [0.7, 0.6, 0.5]}}}, "in_rev-vdW-DF2": {"apart": {"MoOF4*": "Mo to 4 Mo; F to 1 Mo (×3); O to 3 Mo", "AlH3*": "Al to 3 Mo; H to 1 Mo (×2)", "MoOF3*": "Mo to 4 Mo; F to 1 Mo (×2); O to 1 Mo"}, "along_the_path": {"before": {"eV_against_the_top_on_the_structures_mesh": -0.22, "parting_Mo1–F4_Å": 2.03, "forming_F4–Al7_Å": 3.1, "bonded": "Mo to 4 Mo; F to 1 Mo (×3); O to 3 Mo; Al to 3 Mo; H to 1 Mo (×3)"}, "top": {"eV_against_the_top_on_the_structures_mesh": 0.0, "parting_Mo1–F4_Å": 2.19, "forming_F4–Al7_Å": 2.16, "bonded": "Mo to 4 Mo; F to 1 Mo (×3); O to 3 Mo; Al to 4 Mo; H to 1 Mo (×3)"}, "after": {"eV_against_the_top_on_the_structures_mesh": -1.83, "parting_Mo1–F4_Å": 5.09, "forming_F4–Al7_Å": 1.66, "bonded": "Mo to 4 Mo; F to 1 Mo; F to 2 Mo; O to 3 Mo; Al to 3 Mo; H to 1 Mo (×2); H to 3 Mo"}}, "at_the_top": {"bonds_to_the_slab_Å": {"Mo1–Mo(s)": [2.55, 2.71, 3.0, 3.08], "F3–Mo(s)": [2.12], "F4–Mo(s)": [2.33], "F5–Mo(s)": [2.29], "O6–Mo(s)": [2.1, 2.1, 2.16], "Al7–Mo(s)": [2.56, 2.57, 2.89, 2.94], "H8–Mo(s)": [1.91], "H9–Mo(s)": [1.91], "H10–Mo(s)": [1.9]}, "own_bonds_Å": {"Mo1–F2": 1.91, "Mo1–F3": 2.06, "Mo1–F4": 2.19, "Mo1–F5": 2.03, "Mo1–O6": 2.17, "F4–Al7": 2.16, "Al7–H8": 1.74, "Al7–H9": 1.74, "Al7–H10": 1.81}, "bader_charge_e": -2.16, "bader_charges_e": {"Mo1": 1.58, "F2": -0.61, "F3": -0.67, "F4": -0.79, "F5": -0.68, "O6": -1.08, "Al7": 1.89}, "work_function_eV": {"clean": 4.84, "with_it": 4.88}, "d_band_centre_of_the_bonded_atoms_when_clean_eV": -0.21, "largest_move_of_a_slab_atom_Å": 0.18, "wavenumbers_cm-1": "155i 55 75 110 147 156 173 197 210 226 248 252 272 290 321 338 391 430 449 456 466 489 584 594 985 1047 1083 1153 1303 1326", "structure_Å": "Mo1 0.00 0.00 2.12; F2 0.89 -1.14 3.36; F3 -1.32 -1.57 2.25; F4 -1.93 1.02 2.32; F5 0.45 1.98 2.10; O6 2.04 0.11 1.38; Al7 -3.66 2.26 1.95; H8 -2.48 3.54 1.88; H9 -4.49 0.74 1.89; H10 -5.13 3.31 2.02; Mo(s) -1.87 0.98 -0.01; Mo(s) -0.98 -1.59 0.16; Mo(s) 0.83 1.14 0.00; Mo(s) 1.77 -1.56 0.13; Mo(s) 3.56 0.96 0.10; Mo(s) -2.73 3.64 -0.01; Mo(s) -4.70 0.95 0.00; Mo(s) -5.52 3.58 0.17"}}, "notes": ["AlH3F* has no energy, as it relaxed to AlF* + 3 H*.", "Past the top further bonds part, to give MoOF3* + AlH2F* + H*, so the path doesn't end at the equation's products, and any backward rate follows only from detailed balance."], "run_times": ["a search for a fragment's poses with the learned potential PET-MAD (70 atoms): 1,180 s on 16 vCPUs (AMD EPYC).", "a search for a step's saddles with the learned potential PET-MAD (74 atoms): 1,218 s on 16 vCPUs (AMD EPYC).", "rev-vdW-DF2 search for a saddle and its ends in our DFT code, with the learned potential PET-MAD choosing the steps, 2 runs (74 atoms): 862 to 2,327 s each on 16 vCPUs (AMD EPYC, Intel Xeon).", "rev-vdW-DF2 relaxation of a slab in our DFT code (64 atoms): 29 s on 16 vCPUs (AMD EPYC).", "rev-vdW-DF2 single point on a slab in our DFT code, with a search for lower electronic states, 3 runs (64 to 74 atoms): 20 to 341 s each on 16 vCPUs (AMD EPYC).", "r²SCAN+rVV10 single point on a slab in our DFT code, with a search for lower electronic states, 2 runs (64 to 74 atoms): 166 to 199 s each on 16 vCPUs (AMD EPYC, Intel Xeon).", "optB88-vdW single point on a slab in our DFT code, with a search for lower electronic states, 2 runs (64 to 74 atoms): 41 to 64 s each on 16 vCPUs (AMD EPYC).", "RPBE single point on a slab in our DFT code, with a search for lower electronic states, 2 runs (64 to 74 atoms): 45 to 134 s each on 16 vCPUs (AMD EPYC, Intel Xeon).", "searches for saddles and their ends with a learned potential, and not DFT (74 atoms): 15 s on one shared H100.", "rev-vdW-DF2 force constants of an adsorbate by finite differences in our DFT code, 2 runs (74 atoms): 641 to 1,134 s each on 16 vCPUs (Intel Xeon)."]}